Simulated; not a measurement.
{"formula": "RbTlFe2Cl8", "space_group": "C2/m", "property": "Bader charges", "method": {"name": "r²SCAN+U+rVV10 (U = 2.5 eV on Fe), with Bader's analysis of the density", "program": "our DFT code", "known_error": "In our tests on over 100 crystals, our DFT code's and VASP's mean charges of an element differed by 0.01 e in the median, and by about 0.3 e at most, in perchlorates, where our DFT code's match a calculation with all the electrons."}, "notes": ["A Bader charge is not an oxidation state: in a salt it's usually smaller, and in an alloy it also counts how the atoms share the space.", "Our own script averages the atoms' charges, and gives any maximum of the density on a bond between two like atoms of a non-metal or metalloid to those atoms.", "The values leave out spin–orbit coupling.", "The remaining notes are on the crystal's structure and ground state.", "In our tests on five chlorides and bromides, the gap in r²SCAN with a U was up to 1.5 eV too narrow.", "r²SCAN+U+rVV10 can choose the wrong magnetic order, or give one to a crystal that really has none."], "caution": "The crystal's structure or ground state is in some doubt; see the notes after the results.", "structure": {"cell": {"a": 9.901, "b": 7.129, "c": 10.463, "beta": 91.24}, "sites": [["Rb", "2a", 0, 0, 0], ["Tl", "2c", 0, 0, 0.5], ["Fe", "4i", 0.441, 0, 0.7452], ["Cl", "4i", 0.3245, 0, 0.5631], ["Cl", "4i", 0.3304, 0, 0.9263], ["Cl", "8j", 0.0736, 0.2501, 0.7463]], "relaxed_in": "r²SCAN+U+rVV10 (U = 2.5 eV on Fe)", "starting_structure": "a calculated one from the Alexandria database"}, "values": {"mean_charges_e": {"Rb": 0.89, "Tl": 0.81, "Fe": 1.62, "Cl": -0.62}, "mean_basin_volumes_Å3": {"Rb": 28.8, "Tl": 32.6, "Fe": 11.1, "Cl": 33.1}}, "ground_state": {"method": "r²SCAN+U+rVV10", "program": "our DFT code", "energy_above_hull_meV_per_atom": 26, "magnetic_order": "antiferromagnetic"}, "notes_on_the_results": {"notes": ["The basins leave out 6% of the cell, where the density is under 0.001 electrons per bohr³.", "The remaining notes are on the crystal's structure and ground state.", "The crystal's relaxation moved far from the starting structure."]}, "run_times": {"this_property": ["Our DFT code, r²SCAN+U+rVV10 single point with Bader charges (24 atoms, 64 k-points, spin-polarised): 83 s on 16 vCPUs (Intel Xeon)."]}}